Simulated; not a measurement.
{"formula": "RbSbS2", "space_group": "P-1", "property": "point defect", "of": {"defect": "Rb on Sb's site", "site": ["Sb", "2i", 0.3051, 0.4161, 0.8463]}, "method": {"name": "r²SCAN+rVV10 supercell at one k-point, searched from several starting structures in PBEsol, corrected for its size, and set against HSE06's band edges", "program": "VASP 6.6.1, with our DFT code for the band edges and the permittivity, and pydefect 0.10.1 for the correction"}, "notes": ["Charges from +2 to −2 were calculated, in a supercell of 48 atoms whose images lie 10.2 Å apart. There, at one mean-value k-point, away from Γ, VASP relaxed 17 defect structures with PBEsol, and then, with r²SCAN+rVV10, the best at each charge that the defect held. A relaxation stops, often at its first step in the second functional, once it is predicted to gain under 4 meV more in the first or 8 meV in the second, and that gain is counted. One that runs out of steps may have up to 50 meV left. The size correction (after Kumagai and Oba) uses a static permittivity of 6 to 46 by axis. Of two sites it is on the one that is lowest at a charge of −2, by 0.06 eV in PBEsol. Its other charges were started only there, and on another site its levels may differ.", "This Rb has no valence electron left to give once the defect's charge is −2, so at 0 the further holes are on the host's atoms. Only the nearest neighbours are listed, so longer bonds may be left out.", "The remaining notes are on the crystal's structure and ground state.", "A measured crystal that otherwise matches it is reported with a distortion to a lower symmetry, which the calculated one lacks.", "The gap in r²SCAN+rVV10 is typically 20 to 30% too narrow, by our tests."], "caution": "Some of these results are doubtful; see the notes after them.", "values": {"stable_charges": null, "transition_levels": null, "formation_energy_with_fermi_level_at_valence_band_top_eV": null, "formation_energy_with_fermi_level_in_mid_gap_eV": null}, "structure": {"cell": {"a": 6.45, "b": 6.467, "c": 12.095, "alpha": 101.11, "beta": 99.47, "gamma": 103.97}, "sites": [["Rb", "2i", 0.1702, 0.4361, 0.3466], ["Rb", "2i", 0.2118, 0.8907, 0.0778], ["Sb", "2i", 0.2843, 0.9877, 0.5868], ["Sb", "2i", 0.3051, 0.4161, 0.8463], ["S", "2i", 0.2611, 0.0235, 0.8179], ["S", "2i", 0.2915, 0.3754, 0.6239], ["S", "2i", 0.3056, 0.4226, 0.0922], ["S", "2i", 0.3285, 0.983, 0.3665]], "relaxed_in": "r²SCAN+rVV10", "starting_structure": "a calculated one from the Materials Project"}, "ground_state": {"method": "r²SCAN+rVV10", "program": "our DFT code", "energy_above_hull_meV_per_atom": 0, "magnetic_order": "none"}, "notes_on_the_results": {"notes": ["The band edges are HSE06's, by our DFT code, 2.7 eV apart. Aligned by the mean electrostatic potential, HSE06's valence-band top lies 0.31 eV below r²SCAN+rVV10's, and its conduction-band bottom 0.26 eV above r²SCAN+rVV10's, whose gap is 2.13 eV with the supercell's settings. These values leave out spin–orbit coupling, which hardly changes the ground state's gap. Unless it is said below, a deep level stays put while those edges move, so its depth changes by that edge's shift.", "The defect's levels aren't settled, since at a charge of +2 the whole cell rearranged. Started from the same rearrangement, the perfect supercell gains nothing that matters in PBEsol, so the rearrangement is the defect's own, and reaches too far for this cell.", "The study goes on without counting those runs of the defect, so none of the numbers below is settled. As the Fermi level rises through the gap, the defect's charge goes from 0 to −1, then −2. (0/−1) isn't settled: it comes out 1.10 eV above the valence-band top and 1.59 eV below the conduction-band bottom, but would move towards the trapped hole's level by as much as that one is too deep. The crossing (0/−2) doesn't depend on that, and lies 1.28 eV above the valence-band top. (−1/−2) lies 1.47 eV above the valence-band top and 1.23 eV below the conduction-band bottom: its hole traps itself on and around one S (one with 5 Rb and 1 Sb neighbours). That comes from the closed shell's own orbital, counted from the band edge, which avoids the self-interaction that spreads such a carrier. This level moves with that edge, so HSE06's shift is no part of its depth. In our tests a carrier that spreads this far over its neighbours came out 0.2 to 0.3 eV too deep in a cell of the usual size.", "At a charge of −2, it has 6 S at 3.06 to 3.70 Å and 3 Rb at 3.58 to 3.63 Å, where Sb had 4 S at 2.40 to 2.97 Å and 1 Rb at 3.80 Å, and lies 0.7 Å off the site. At a charge of 0, it has 6 S at 3.11 to 3.30 Å and 3 Rb at 3.35 to 3.65 Å, where Sb had 4 S at 2.40 to 2.97 Å and 1 Rb at 3.80 Å, and lies 1.3 Å off the site, and one S atom has moved 1.0 Å off its site, and two S have formed a bond of 2.09 Å. At a charge of −1 the defect has the trapped hole. 26% of its orbital is on one S, with 25% on one Sb and 36% in all on three more S, up to 5.2 Å away. The first S's bond to Sb, of 2.51 Å, shortens by 0.05 Å, and its 5 bonds to Rb, of 3.29 to 3.56 Å, change by between −0.01 and +0.18 Å.", "Formation energy, not settled: 1.62 eV with the Fermi level in mid-gap (1.87 eV at the valence-band top and −0.95 eV at the conduction-band bottom), under the conditions of growth that favour the defect most, with chemical potentials, counted from the elements at 0 K, of −2.06 eV for Rb and −0.35 eV for Sb, in equilibrium with solid Rb₃SbS₄ from the Materials Project. Under the conditions that favour it least, it costs 0.63 eV more. Where the energy is below zero, the defect would form until it had moved the Fermi level.", "At a charge of −1 the defect can capture an electron from the conduction-band bottom, which frees 1.23 eV. Its luminescence isn't settled, since its levels aren't, so these numbers are only for information. The atoms then move, by 5.5 amu^½ Å in mass-weighted distance, and give 0.66 eV to phonons, so the emission peaks at 0.57 eV. Of that relaxation, 0.22 eV is the correction for the cell's size, mostly for the ions' polarisation beyond it. The motion and its forces are only those within the cell. By the forces that set off that motion, the phonons' mean energy is 29 meV, and so the Huang–Rhys factor is 23. That makes the band 0.32 eV wide at half its height in the cold, and 0.46 eV at 300 K. The two states' parabolas cross 0.12 eV up, which is the classical barrier to capture without light. Any error in HSE06's gap passes into these energies.", "At a charge of +2 at least one starting structure didn't settle, or rearranged the whole cell, and is left out. At a charge of +1, r²SCAN+rVV10's own state would be stable. It is left out, since this method can't put a further hole's energy on the same footing as the trapped first one's, so the defect may well turn positive.", "These further numbers aren't settled. A state at a charge of +2 isn't counted, since the whole cell rearranged. A state at a charge of +1 isn't counted, since this method can't put a further, loosely held hole on the same footing as the trapped first one. If they are counted, then by r²SCAN+rVV10's own states, at +2, +1, 0, −1 and −2, without the trapped one, (+2/+1) lies 0.52 eV above the valence-band top, and (+1/0) lies 0.54 eV above the valence-band top.", "The remaining notes are on the crystal's structure and ground state.", "Only estimates put some other structures of this formula higher, so one may still be lower. They rest partly on a stored DFT result in our DFT code's r²SCAN, shifted by a fit to the scale of our DFT code's r²SCAN+rVV10, and partly on a structure that a learned potential relaxed, and DFT didn't."], "on_the_method": {"known_error": "This sort of defect wasn't checked systematically, but donors' levels deeper than 0.1 eV were 0.4 eV from measured ones on average, and anion vacancies' 0.6 eV; formation energies were 0.5 eV off for Schottky and Frenkel pairs, nearly all in halides, and a like calculation of neutral oxygen vacancies was 0.8 eV off."}}, "run_times": {"this_property": ["Our DFT code, r²SCAN single point (16 atoms, 24 k-points): 12 s on 4 vCPUs (AMD EPYC).", "Our DFT code, r²SCAN single point (16 atoms, 100 k-points): 13 s on 16 vCPUs (AMD EPYC).", "Our DFT code, r²SCAN single point with band energies, 3 runs (16 atoms, 24 k-points): from 10 s (bands at 15 k-points) to 16 s (bands at 109 k-points) on 16 vCPUs (AMD EPYC), summing to 38 s.", "Our DFT code, HSE06 single point with band energies (16 atoms, 24 k-points, bands at 4 k-points): 2.9 min on 32 vCPUs (Intel Xeon).", "Our DFT code, r²SCAN single point with band energies (16 atoms, 50 k-points, bands at 4 k-points): 7 s on 16 vCPUs (AMD EPYC).", "Our DFT code, r²SCAN DFPT Γ-point phonons, permittivity and Born charges with their ground state (16 atoms, 40 k-points, further k-points of its own for the field's response): 43 s on 16 vCPUs (AMD EPYC).", "Our DFT code, r²SCAN DFPT Γ-point phonons with their ground state (16 atoms, 160 k-points): 4.2 min on 16 vCPUs (Intel Xeon).", "pydefect, finite-size charge corrections, 27 runs: 2 to 6 s each on 4 vCPUs (Intel Xeon), summing to 58 s.", "Its runs, timed or not, include those on the perfect crystal, and any on an element, but not those behind its hull of competing phases."]}}